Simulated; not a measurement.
{"formula": "TbRhO3", "space_group": "Pnma", "property": "lattice thermal conductivity", "of": {"temperature_K": 600}, "method": {"name": "the phonons' Boltzmann equation with three-phonon, four-phonon and isotope scattering, and wave-like tunnelling between branches, on forces from r²SCAN", "program": "Our DFT code, phono3py 4.13 and FourPhonon 1.3, with our own scripts for the force constants", "known_error": "In our test of r²SCAN near 300 K on 7 crystals with such strongly damped phonons, it was typically a factor of 1.4 from the measured value, and mostly too low."}, "notes": ["The conductivity is a mean over directions, for the perfect lattice as it is at 0 K, whether or not that survives to this temperature.", "The force constants were fitted to the forces in 70 randomly displaced supercells, with Born charges found by perturbation theory in our DFT code with r²SCAN.", "The strongest bonds set the cubic forces' share, which says little of a loosely held atom.", "The carriers' medians are weighted by the heat that each mode carries, and that of the free path needn't be the product of the other two. These medians follow whichever modes still carry the heat, so more scattering can raise them.", "Branches are counted from the lowest at each wavevector.", "The phonons' mesh has 315 wavevectors, and a listed mode's share of the heat is that of all its equivalent wavevectors together. The modes nearest Γ also stand for the longer waves that the mesh misses, so their shares, and those of the lowest frequencies, depend on the mesh. The four-phonon rates are sampled at random, so the lifetime and share of a mode that is scattered mostly that way can be far off.", "Tunnelling between branches is in the conductivity, and is left out of the shares of the heat and of the medians.", "The 4f levels of Tb, which scatter phonons and hold heat in a real crystal, are left out.", "An element's sites are numbered in the order in which the structure lists them.", "Wavevectors q are in the reciprocal axes of the conventional cell.", "Our tests of these vibrations against measurement had no crystal with a partly filled 4f shell in the core.", "The remaining notes are on the crystal's structure and ground state.", "Tb is calculated as trivalent, with its 4f electrons held in the core, so their moment and levels are left out. Its PAW file is pslibrary's, regenerated with an added f projector that was set by agreement with VASP.", "Tb's filled 4f level can really lie above the anions' bands, and narrow the gap greatly.", "In our tests on compounds of Rh, Ir, Pd, Pt or Au with oxygen or a halogen, the gap in r²SCAN was typically 30 to 50% narrower than HSE06's, which may itself be too wide."], "caution": "Some of these results are doubtful; see the notes after them.", "structure": {"cell": {"a": 5.774, "b": 7.596, "c": 5.228}, "sites": [["Tb", "4c", 0.0844, 0.25, 0.4696], ["Rh", "4a", 0, 0, 0], ["O", "4c", 0.4519, 0.25, 0.6298], ["O", "8d", 0.191, 0.5599, 0.6772]], "relaxed_in": "r²SCAN", "starting_structure": "a measured one from the Crystallography Open Database"}, "values": {"conductivity_W_per_m_K": 2.7, "conductivity_by_axis_W_per_m_K": {"a": 3.0, "b": 2.6, "c": 2.5}, "isotopically_pure_conductivity_W_per_m_K": 2.7, "conductivity_in_100_nm_grains_W_per_m_K": 2.3, "conductivity_by_axis_within_one_100_nm_grain_W_per_m_K": {"a": 2.6, "b": 2.4, "c": 2.1}, "frequency_below_which_heat_is_carried_in_100_nm_grains_cm-1": {"50%": 82, "90%": 410}, "percent_of_heat_by_the_lowest_three_branches_in_100_nm_grains": 49, "lattice_thermal_diffusivity_mm2_per_s": 0.8, "isochoric_heat_capacity_MJ_per_m3_K": 3.37, "heat_carriers": {"median_free_path_nm": 8.0, "median_speed_km_per_s": 2.6, "median_lifetime_ps": 2.3, "percent_of_heat_capacity_that_carries_half_the_heat": 1.2}, "frequency_below_which_heat_is_carried_cm-1": {"50%": 70, "90%": 382}, "percent_of_heat_by_frequency_cm-1": {"0 to 50": 29, "50 to 100": 31, "100 to 150": 7, "150 to 200": 13, "200 to 250": 6, "250 to 300": 1, "300 to 350": 1, "350 to 400": 2, "400 to 450": 3, "450 to 500": 2, "over 500": 4}, "percent_of_heat_by_branch": {"1": 23, "2": 17, "3": 16, "4": 3, "5": 1, "6": 1, "7 to 60": 38}, "modes_that_carry_the_most_heat": [{"branch": 3, "at": "q = (0, 0, 1/9)", "equivalent_wavevectors": 2, "frequency_cm-1": 38, "speed_km_per_s": 5.3, "lifetime_ps": 19, "percent_of_heat": 4.2}, {"branch": 3, "at": "q = (1/7, 0, 0)", "equivalent_wavevectors": 2, "frequency_cm-1": 53, "speed_km_per_s": 6.2, "lifetime_ps": 9.3, "percent_of_heat": 3.6}, {"branch": 1, "at": "q = (1/7, 0, 1/9)", "equivalent_wavevectors": 4, "frequency_cm-1": 28, "speed_km_per_s": 2.8, "lifetime_ps": 25, "percent_of_heat": 3.2}, {"branch": 1, "at": "q = (0, 1/5, 1/9)", "equivalent_wavevectors": 4, "frequency_cm-1": 34, "speed_km_per_s": 2.9, "lifetime_ps": 15, "percent_of_heat": 2.0}, {"branch": 1, "at": "q = (1/7, 1/5, 1/9)", "equivalent_wavevectors": 8, "frequency_cm-1": 36, "speed_km_per_s": 2.5, "lifetime_ps": 10, "percent_of_heat": 1.9}, {"branch": 3, "at": "q = (0, 1/5, 1/9)", "equivalent_wavevectors": 4, "frequency_cm-1": 59, "speed_km_per_s": 4.8, "lifetime_ps": 4.8, "percent_of_heat": 1.9}, {"branch": 3, "at": "q = (0, 1/5, 0)", "equivalent_wavevectors": 2, "frequency_cm-1": 50, "speed_km_per_s": 5.3, "lifetime_ps": 5.3, "percent_of_heat": 1.6}, {"branch": 4, "at": "q = (1/7, 1/5, 1/9)", "equivalent_wavevectors": 8, "frequency_cm-1": 81, "speed_km_per_s": 4.9, "lifetime_ps": 2.2, "percent_of_heat": 1.6}], "heat_capacity_weighted_anharmonic_linewidth_percent_of_frequency": 4.8, "that_linewidth_without_four_phonon_scattering_percent": 3.1, "cubic_forces_at_classical_thermal_displacements_percent_of_harmonic": 22, "four_phonon_percent_of_heat_carrying_phonons_scattering": 29, "tunnelling_percent_of_conductivity": 18}, "ground_state": {"method": "r²SCAN", "program": "our DFT code", "energy_above_hull_meV_per_atom": 0, "magnetic_order_without_4f_moments": "none"}, "notes_on_the_results": {"notes": ["The conductivity would be 44% higher without four-phonon scattering, and unchanged in the relaxation-time approximation.", "Our own correction for the longest sound waves, which phono3py's mesh samples poorly, gives 11% of the conductivity.", "The grains' walls are taken to scatter every phonon. The conductivity in grains includes 0.50 W/(m K) of tunnelling, which was calculated again with the walls' scattering added to the modes' widths. The values by axis within one grain include tunnelling.", "Tunnelling isn't calculated again for the mean values without four-phonon scattering and with one isotope of each element, but is held at 0.50 W/(m K).", "By the fitted force constants, the lowest optical mode at Γ is 69 cm⁻¹, with 72% of its kinetic energy on Tb, 15% on O (15% on O2) and 13% on Rh; and the lowest mode of the waves that double the cell, at q = (0, 1/2, 0), is 55 cm⁻¹, moving the atoms mostly along c, with 56% of its kinetic energy on Tb, 29% on Rh and 15% on O (11% on O2). A mode can be low because its atoms are heavy, so these shares needn't show which atom is held most loosely.", "At 600 K its phonons are strongly damped. Heat then also shifts their frequencies, which is left out, and can change the value by a third or more.", "A separate calculation of its harmonic spectrum, by frozen waves, found no imaginary mode at its own wavevectors."]}, "run_times": {"this_property": ["Drawing of randomly displaced supercells: 2 s on 4 vCPUs (AMD EPYC).", "Our DFT code, r²SCAN single point, 74 runs: from 12 s (60 atoms, 12 k-points) to 50 s (100 atoms, 18 k-points) on 16 vCPUs (AMD EPYC), summing to 28 min.", "Our DFT code, r²SCAN DFPT permittivity and Born charges with their ground state (20 atoms, 96 k-points, 384-point k-mesh for the field's response in a reduced basis): 3.9 min on 16 vCPUs (AMD EPYC).", "phono3py and FourPhonon, phonon Boltzmann transport with three-phonon scattering and randomly sampled four-phonon processes, after a fit of force constants to given forces (20 atoms, 315 three-phonon q-points): 4.6 min on 16 vCPUs (AMD EPYC).", "Together these used 9.7 vCPU-hours."]}}